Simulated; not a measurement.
{"formula": "AgCuCdSiS4", "space_group": "I-4", "property": "point defect", "of": {"defect": "Li on Cd's site"}, "method": {"name": "HSE06 supercell at one k-point, with the atoms held where r²SCAN left them after a search in PBEsol, and corrected for its size", "program": "VASP 6.6.1, with our DFT code for the band gap and the permittivities, and pydefect 0.10.1 for the correction", "known_error": "Only two deep acceptors' levels were checked, which were 0.06 and 0.13 eV deeper than measured."}, "notes": ["Charges from +1 to −1 were calculated, in a supercell of 48 atoms whose images lie 10.3 Å apart. There, at one mean-value k-point, away from Γ, VASP relaxed eight defect structures with PBEsol, and then, with r²SCAN, the best at each charge that the defect held. A relaxation stops, often at its first step in the second functional, once it is predicted to gain under 4 meV more in the first or 8 meV in the second, and that gain is counted. One that runs out of steps may have up to 50 meV left. The size correction (after Kumagai and Oba) uses a static permittivity of 8.5 to 9.9 by axis.", "Only the nearest neighbours are listed, so longer bonds may be left out.", "The remaining notes are on the crystal's structure and ground state.", "r²SCAN puts Cu's and Ag's filled d levels too high, so such a compound's gap is typically 0.6 to 1.1 eV too narrow, and can close."], "caution": "Some of these results are doubtful; see the notes after them.", "structure": {"cell": {"a": 5.555, "c": 10.663}, "sites": [["Ag", "2a", 0, 0, 0], ["Cu", "2b", 0, 0, 0.5], ["Cd", "2c", 0, 0.5, 0.25], ["Si", "2d", 0, 0.5, 0.75], ["S", "8g", 0.1992, 0.2644, 0.6291]], "relaxed_in": "r²SCAN", "starting_structure": "a calculated one from the Open Quantum Materials Database"}, "values": {"host_band_gap_eV": 2.12, "stable_charges": [0, -1], "transition_levels": [{"charges": "0/-1", "above_valence_band_eV": null, "below_conduction_band_eV": null}]}, "ground_state": {"method": "r²SCAN", "program": "our DFT code", "energy_above_hull_meV_per_atom": 11, "magnetic_order": "none"}, "notes_on_the_results": {"notes": ["VASP then ran HSE06 on two of the defect's structures and on the perfect cell, with the atoms held. Those are the states that were stable in r²SCAN or might become so, and the hybrid hasn't tested any other charge. The valence-band top is the perfect cell's highest level, moved by r²SCAN's step from its k-point to the true top, and the gap of 2.1 eV is HSE06's by our DFT code.", "A carrier is widely spread in the hybrid. In so small a cell its exchange with itself and the size correction then make its level too deep, so that isn't settled. In our tests such acceptors came out 0.15 to 0.35 eV deeper than measured.", "As the Fermi level rises through the gap, the defect's charge goes from 0 to −1. (0/−1) isn't settled, and came out 0.30 eV above the valence-band top and 1.82 eV below the conduction-band bottom. No positive state was found to be stable in the gap.", "Counting from the valence-band top, the study from r²SCAN's energies, in the same gap, has (0/−1) shallow, about 0.15 eV from the valence-band top by a hydrogen-like model.", "At a charge of −1, it has 4 S at 2.51 Å, where Cd had 4 S at 2.57 Å. At a charge of 0, with one unpaired electron and 37% of the atoms' spin on four Cu and one S, it has 4 S at 2.52 Å, where Cd had 4 S at 2.57 Å.", "At a charge of 0 a carrier has a wide orbital, which in so small a cell gains up to 0.13 eV too much by exchange with itself, so it may be bound that much less."]}, "run_times": {"this_property": ["Our DFT code, r²SCAN single point (8 atoms, 4×4×4 k-mesh): 8 s on 4 vCPUs (AMD EPYC).", "Our DFT code, HSE06 single point with band energies (8 atoms, 5×5×5 k-mesh, bands at 1 k-point): 57 s on 16 vCPUs (AMD EPYC).", "Our DFT code, r²SCAN single point with band energies (8 atoms, 128 k-points, bands at 4 k-points): 10 s on 4 vCPUs (AMD EPYC).", "Our DFT code, r²SCAN DFPT Γ-point phonons, permittivity and Born charges with their ground state (8 atoms, 128 k-points, further k-points of its own for the field's response): 43 s on 16 vCPUs (AMD EPYC).", "pydefect, finite-size charge corrections, 8 runs: 2 to 3 s each on 4 vCPUs (AMD EPYC), summing to 21 s.", "Its runs, timed or not, include those on the perfect crystal, and the semilocal search for the defect's structures."]}}